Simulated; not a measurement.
{"formula": "YbPS3", "space_group": "P2_1/c", "property": "electric field gradients and quadrupole couplings", "method": {"name": "r²SCAN", "program": "dft", "known_error": "In our tests on 74 crystals, 83 quadrupole couplings of various elements lay typically 10% from the measured ones, and within 25% four times in five, though small ones can be far off."}, "notes": ["The gradients are for atoms at rest. Vzz is the tensor's principal value of largest size. A coupling is the size of eQVzz/h, for the isotope's tabulated quadrupole moment Q (Stone, IAEA, INDC(NDS)-0833, 2021). A site's number counts its element's sites in the structure's order.", "Spin–orbit coupling is left out, which can move the gradients at and beside Yb. In our tests it moved some heavy elements' by next to nothing, and Bi's in Bi₂Se₃ by over half.", "The remaining notes are on the crystal's structure and ground state.", "r²SCAN binds trivalent Yb too weakly, by about 0.6 eV for each Yb atom beyond its usual error, and divalent YbCl₂ by 0.4, in our tests against measurement.", "r²SCAN puts ytterbium's filled 4f states too high, so the real gap may be much wider than r²SCAN's.", "With spin–orbit coupling a gap in r²SCAN is usually too narrow, so it needn't be nearer the real one than the gap without."], "structure": {"cell": {"a": 6.497, "b": 7.245, "c": 11.02, "beta": 123.9}, "sites": [["Yb", "4e", 0.2098, 0.1217, 0.2522], ["P", "4e", 0.1383, 0.6088, 0.066], ["S", "4e", 0.078, 0.1895, 0.932], ["S", "4e", 0.2762, 0.6918, 0.9487], ["S", "4e", 0.39, 0.0113, 0.76]], "relaxed_in": "r²SCAN", "starting_structure": "a calculated one from the Open Quantum Materials Database"}, "values": {"sites": {"Yb": {"Vzz_1e21_V_per_m2": null}, "P": {"Vzz_1e21_V_per_m2": -1.04, "asymmetry": 0.75}, "S1": {"Vzz_1e21_V_per_m2": 17.6, "asymmetry": 0.03, "Vzz_axis": "towards a neighbouring P", "isotope": "33S", "quadrupole_coupling_size_MHz": 29.5, "highest_NQR_line_MHz": 14.8}, "S2": {"Vzz_1e21_V_per_m2": 17.4, "asymmetry": 0.17, "Vzz_axis": "towards a neighbouring P", "isotope": "33S", "quadrupole_coupling_size_MHz": 29.2, "highest_NQR_line_MHz": 14.6}, "S3": {"Vzz_1e21_V_per_m2": 18.0, "asymmetry": 0.23, "Vzz_axis": "towards a neighbouring P", "isotope": "33S", "quadrupole_coupling_size_MHz": 30.2, "highest_NQR_line_MHz": 15.2}}}, "ground_state": {"method": "r²SCAN", "program": "dft", "energy_above_hull_meV_per_atom": 0, "magnetic_order": "none"}, "notes_on_the_results": {"notes": ["In 10²¹ V/m², Vzz comes out as −6.51 (asymmetry 0.59) at Yb. That isn't given as a value, since the f shell may be partly filled, and this calculation can't be relied on for which of its orbitals are filled.", "By Löwdin's projections, S1's p orbital along the axis of Vzz holds 1.18 electrons, and the two across it 1.69 each on average; S2's p orbital along the axis of Vzz holds 1.17 electrons, and the two across it 1.69 each on average; S3's p orbital along the axis of Vzz holds 1.17 electrons, and the two across it 1.69 each on average. These counts move charge from anions to cations, so they compare only between sites with like neighbours, and to about 0.03 electron. In our tests such counts followed large changes of a gradient, but not always those of about 10%."]}, "run_times": {"this_property": ["r²SCAN single point with electric field gradients (20 atoms, 96 k-points): 21 s on 16 vCPUs (Intel Xeon).", "r²SCAN single point (20 atoms, 96 k-points): 29 s on 16 vCPUs (Intel Xeon).", "Together these used 13 vCPU-minutes."]}}